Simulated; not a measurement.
{"formula": "Ce3ThO8", "space_group": "Pm-3m", "property": "band gap", "method": {"name": "HSE06, without phonons or spin–orbit coupling, but for the values that name the coupling", "program": "dft", "known_error": "In our three tests on gaps that end in an empty f level, HSE06 without spin–orbit coupling lay 0 to 1.1 eV above the measured optical gap."}, "notes": ["The change that spin–orbit coupling makes to the gap is from HSE06 made self-consistent with it."], "values": {"band_gap_eV": 3.3, "gap_type": "indirect", "valence_top_at": "M", "conduction_bottom_at": "X", "least_direct_gap_eV": 3.37, "least_direct_gap_at": "M", "band_gap_with_spin_orbit_eV": 3.11, "least_direct_gap_with_spin_orbit_eV": 3.26}, "structure": {"cell": {"a": 5.481}, "sites": [["Ce", "3c", 0, 0.5, 0.5], ["Th", "1a", 0, 0, 0], ["O", "8g", 0.2523, 0.2523, 0.2523]], "relaxed_in": "r²SCAN", "starting_structure": "a calculated one from the Alexandria database"}, "ground_state": {"method": "r²SCAN", "program": "dft", "energy_above_hull_meV_per_atom": 7, "band_gap_eV": 1.98, "band_gap_with_spin_orbit_eV": 1.8, "magnetic_order": "none"}, "run_times": {"this_property": ["HSE06 single point with band energies, 2 runs (12 atoms): 17 s (3×3×3 k-mesh, bands at 3 k-points) and 30 s (54 k-points, bands at 2 k-points) on 16 vCPUs.", "HSE06+SOC single point with band energies (12 atoms, 3×3×3 k-mesh, bands at 3 k-points): 2.3 min on 16 vCPUs (Intel Xeon).", "Together these used 49 vCPU-minutes."]}}